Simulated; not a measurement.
{"property": "adsorption energy", "adsorbate": "ZrF4", "adsorbate_name": "zirconium tetrafluoride", "adsorbate_formula": "F4Zr", "surface": "α-cristobalite SiO₂(101) with 4.9 single silanols per nm²", "series": ["Adsorption of compounds of Zr on α-cristobalite SiO₂(101) with 4.9 single silanols per nm², changing the ligands", "Adsorption of the compounds MF4 on α-cristobalite SiO₂(101) with 4.9 single silanols per nm², changing the central atom M", "Adsorption of ZrF4 on the metals, nitrides and oxides that meet in selective deposition, changing the surface"], "definition": "The energy of the slab with one adsorbate, less those of the relaxed clean slab and the free adsorbate, so that a negative one means binding. It has no zero-point, thermal or spin–orbit term.", "method": "Plane-wave PAW DFT, with a dipole correction and Gaussian smearing of 0.01 eV, extrapolated to none. r²SCAN+rVV10 relaxed the slabs at a cutoff of 570 eV with the Γ point. rev-vdW-DF2, RPBE-D3, HSE06-D3 and ωB97M-V are self-consistent single points on those structures, at 510 eV (570 for ωB97M-V). D3 is the dftd3 library's, with zero damping for RPBE and Becke–Johnson damping for HSE06. The free adsorbate is in a box, at Γ. The DFT code's cutoffs are the middle of a smooth edge, and its single points have its search for lower electronic states. The slab's runs have no spin, and that with the adsorbate was tested for a magnetic state.", "slab": "The slab was cut from the bulk crystal, with two sheets of tetrahedra. Its lowest layers are held at the bulk's places, and their cut bonds are capped with H. Its top was annealed with the learned potential PET-MAD-S 1.6, and r²SCAN+rVV10 then chose among several forms. Its cell has 64 O, 32 Si and 16 H, and one adsorbate on one side, which is 0.61 per nm².", "search": "The learned potential PET-MAD with D3 and another learned potential proposed poses from 208 starts and 48 further moves. DFT took a few steps in 10 trials, and went on to relax 3. The search was for the whole molecule, and didn't look for its reactions, whose products may lie much lower. Starts were put in contact, so a barrier may lie between the gas and a structure here.", "known_errors": "Against 14 measured energies of small molecules on hydroxylated silica, r²SCAN+rVV10 failed our check. It missed them by 0.51 eV on average (95% of their mean), mostly binding too strongly, and changes between like cases by 0.30 eV (326%). The other methods' errors in the energies were 83% in rev-vdW-DF2, 78% in RPBE-D3, 101% in HSE06-D3 and 93% in ωB97M-V. All but one of those cases set a powder against the best site of a small patch of glass, which has deep hollows and strained Si. They leave out additions across a Si–O bond, by a rule made after the first results. On quartz, the one crystal, r²SCAN+rVV10's error was 5%. None of those adsorbates had F or Zr. In 76 adsorptions of molecules on silicon and, less often, its oxide and nitride, mostly weak ones, the mean differences from our values corrected to CCSD(T) were 8% (0.05 eV) for r²SCAN+rVV10, 10% for rev-vdW-DF2, 12% for ωB97M-V, 15% for RPBE-D3 and 17% for HSE06-D3. In 70 random cases, two searches that were at least as thorough as this one differed by over 0.05 eV in five (by up to 1.2 eV, or about 50%), and in a sixth only one of them found a minimum with the molecule whole. So a lower structure is missed in a few per cent or more. In 25 cases, 1.3 to 2 times the area moved the energy by 0.02 eV on average (1%), and 0.19 at most. In 27 cases on nine crystalline faces, a slab half as thick again moved it by 0.01 eV on average (1%) and 0.08 at most, but on rutile TiO₂(110) the thickness moved it by up to 0.3 eV (12%).", "adsorption_energy_eV": {"r²SCAN+rVV10": -1.61, "rev-vdW-DF2": -1.3, "RPBE-D3": -1.0, "HSE06-D3": -1.55, "ωB97M-V": -1.59}, "agreement": "The 5 functionals agree on the sign. They span 0.61 eV, or 38% of r²SCAN+rVV10's value.", "log10_of_the_desorption_rate_per_s": {"about": "Only an estimate, which takes the binding energy for the barrier. Its prefactor of 1e16 per second is assumed, and could be off by two or three powers of ten. Each 0.1 eV of error in the energy is about another, and r²SCAN+rVV10 mostly binds too strongly, so the true rate is probably higher, and may lie outside the range. A reaction may come first.", "150 °C": {"r²SCAN+rVV10": -3, "range_over_the_functionals": [-3, 4]}, "300 °C": {"r²SCAN+rVV10": 2, "range_over_the_functionals": [2, 7]}}, "in_r²SCAN+rVV10": {"geometry": {"about": "A bond here is a distance within 0.4 Å of the sum of two covalent radii, or 0.3 Å with H.", "binding": "Its Zr is bonded to 2 O of the surface. It accepts 2 hydrogen bonds.", "bonds_to_the_surface": {"adsorbate Zr (which had bonds to 4 F) to surface O (which had bonds to 1 H and 1 Si)": {"ang": [2.4, 2.41], "bond_index_ICOBI": [0.24, 0.23]}}, "hydrogen_bonds_ang": [{"surface O–H···F": 1.68}, {"surface O–H···F": 1.69}], "height_of_its_lowest_F_over_the_outermost_O_ang": 0.65, "its_most_changed_bonds_free_and_adsorbed_ang": {"Zr–F": [[1.897, 1.979], [1.898, 1.963], [1.897, 1.908], [1.897, 1.894]]}, "largest_move_in_the_slab_but_for_H_ang": {"O": 0.31}, "shortest_distance_to_its_periodic_images_ang": 9.13}, "parts_of_the_energy_eV": {"straining_the_slab": 0.43, "straining_the_adsorbate": 0.62, "joining_the_two_in_those_shapes": -2.66}, "rVV10's_term_within_the_whole_eV": -0.23, "bader_charges_e": {"net_on_the_adsorbate's_atoms": -0.06, "at_its_closest_bonds_before_and_after": {"adsorbate Zr (which had bonds to 4 F)": [2.75, 2.81], "surface O (which had bonds to 1 H and 1 Si)": [-1.46, -1.44]}}, "dipole_of_the_free_adsorbate_debye": 0.0, "shift_of_the_vacuum_level_on_adsorption_eV": 0.55, "vibrations": {"about": "Harmonic and unscaled. The slab is fixed but for atoms bonded to the adsorbate (unless 6.5 or more times as heavy as their partner), so some modes are partly the slab's. The zero-point change is with all of it fixed. The adsorbed list has only modes with over 12% of their kinetic energy on the adsorbate, so it may lack the Zr–O stretching against the surface, in which mostly the slab's lighter atom moves. Modes against the surface are rough, and those under 100 cm⁻¹ aren't listed.", "free_per_cm": [677, 674, 674, 666, 169, 168, 168, 160, 160], "adsorbed_per_cm": [691, 666, 651, 635, 572, 552, 279, 213, 203, 198, 189, 162, 130, 119, 101], "change_of_zero_point_energy_on_adsorption_eV": 0.03}, "other_relaxed_structures": [{"binding": "Its Zr is bonded to 2 O of the surface. It accepts 2 hydrogen bonds.", "closest_bonds": ["adsorbate Zr (which had bonds to 4 F) to surface O (which had bonds to 1 H and 1 Si), 2.37 Å", "adsorbate Zr (which had bonds to 4 F) to surface O (which had bonds to 1 H and 1 Si), 2.43 Å"], "energy_from_the_same_zero_eV": -1.58}, {"binding": "Its Zr is bonded to 1 O of the surface. It accepts 2 hydrogen bonds.", "closest_bonds": ["adsorbate Zr (which had bonds to 4 F) to surface O (which had bonds to 1 H and 1 Si), 2.34 Å"], "energy_from_the_same_zero_eV": -1.13}], "structure": {"about": "In Å, from the slab's nearest atom, with z along the outward normal.", "cell_ang": [[12.857, 0.0, 0.0], [-2.052, 12.692, 0.0], [0.0, 0.0, 29.0]], "adsorbate": ["Zr -1.58 2.70 1.36", "F -1.28 0.94 0.56", "F -0.10 2.76 2.56", "F -3.02 2.32 2.54", "F -1.99 4.62 1.05"], "nearest_atoms_of_the_slab": ["H 0.00 0.00 0.00", "H -2.94 5.85 0.39", "H -3.58 3.59 -0.35", "O -3.12 2.75 -0.48", "O 0.28 3.25 -0.07", "H 1.07 3.09 0.47", "O -3.62 6.32 -0.13", "O 0.70 -0.51 -0.45", "O -2.47 0.78 -2.08", "O -0.84 4.64 -1.91", "Si -3.33 2.12 -2.01", "Si 0.42 -1.04 -1.94", "O -1.12 -1.42 -2.26", "Si -2.59 -0.80 -2.45", "Si 0.53 3.87 -1.59", "Si -3.24 7.01 -1.55"]}}, "orbital_levels_from_the_vacuum_eV": {"about": "A thin slab's edges differ from a thick crystal's, and may be those of either face. An empty level within 1.2 eV of the vacuum is left out.", "r²SCAN+rVV10": {"clean_slab_over_the_whole_zone": {"highest_filled": -8.31, "lowest_empty": -1.59}, "free_adsorbate": {"highest_filled": -10.62, "lowest_empty": -2.0}, "with_the_adsorbate_on_the_mesh": {"highest_filled": -8.62, "lowest_empty": -2.47, "shares_of_those_on_the_adsorbate": [0.0, 0.82]}}, "HSE06": {"clean_slab_over_the_whole_zone": {"highest_filled": -9.17, "lowest_empty": -1.4}, "free_adsorbate": {"highest_filled": -11.8, "lowest_empty": -1.67}, "with_the_adsorbate_on_the_mesh": {"highest_filled": -9.56, "lowest_empty": -2.11, "shares_of_those_on_the_adsorbate": [0.0, 0.69]}}}, "runs_below": "They are those on the slab with its adsorbate, and any that ran out of memory. The references' had like inputs, and are left out with their warnings. The first steps were stopped after six on purpose, which the DFT code can call a failure.", "run_times": ["relaxations with a learned potential, and not DFT (117 atoms): 31 s on one shared H100.", "search for poses with the learned potential PET-MAD-S 1.6.0 and D3 (117 atoms): 1,197 s on 16 vCPUs (Intel Xeon).", "r²SCAN+rVV10 first steps from several poses in the DFT code, 3 runs (117 atoms): 171 to 789 s each on 8 vCPUs (AMD EPYC, Intel Xeon).", "r²SCAN+rVV10 relaxation, 3 runs (117 atoms): 89 to 123 s each on 8 vCPUs (AMD EPYC).", "r²SCAN+rVV10 forces at displaced structures, for vibrations, in the DFT code (117 atoms): 1,876 s on 8 vCPUs (AMD EPYC).", "run in the DFT code that needed more memory: 205 s on 8 vCPUs (AMD EPYC).", "r²SCAN+rVV10 single point (117 atoms): 171 s on 16 vCPUs (AMD EPYC).", "r²SCAN+rVV10 single point, 2 runs (117 atoms): 198 to 271 s each on 8 vCPUs (AMD EPYC).", "rev-vdW-DF2 and RPBE single points (117 atoms): 35 s on 8 vCPUs (AMD EPYC).", "HSE06 single point (117 atoms): 12 s on one H200.", "ωB97M-V single point (117 atoms): 25 s on one H200."]}